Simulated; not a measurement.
{"material": "amorphous SiO₂/largely crystalline HfO₂ with an oxide layer of 50% Pr and 50% W", "family": "dipole layers between amorphous silica and largely crystalline hafnia", "design": {"dopant": "Pr", "codopant": "W", "share": 50}, "added_cations_1e14_per_cm2": {"Pr": 3.63, "W": 3.63}, "method": "Learned potentials made this structure. NEP89 quenched the two films, and PET-MAD relaxed them, and then, with every mass set to 25 u, melted the middle of the stack at 5000 K, held it at 3200 K for 4.5 ps, cooled it to 1400 K in 9 ps and then to 100 K, and relaxed it. r²SCAN in our DFT code at 500 eV (PAW, Γ point, dipole correction) then relaxed it for up to 12 steps, towards 0.12 eV/Å. Atoms tagged 0 stayed where the potentials put them, and those tagged 2 moved as one body. The undoped stacks' and crystalline oxides' values were calculated beforehand in our DFT code, with the same PAW files. A threshold shift is the vacuum step of a blank, which is the same stack with a layer of HfO₂, less this stack's. The learned potential is poor for open 4f shells, so it melted La in place of Pr, and only the DFT relaxation tells the two apart. There Pr is trivalent, with its 4f electrons held in the core, so their levels are left out of the gap.", "check_against_measurements": "This method missed its check: for six elements, differences between mean shifts were 0.32 V off, where 0.25 was allowed and predicting no change gives 0.44. That supports a large change's direction, and not its size. The other quantities are unchecked. No measured shift was compared for Pr. No measured shift was compared for W.", "limits": "There is no silicon channel, gate metal or fixed charge, and the layer was put at the interface by hand. The potentials have no explicit long-range electrostatics. PET-MAD's energies favour large dipoles more than r²SCAN's do, so it probably exaggerates differences between layers. The slab's free faces can set its gap. The melt's height is fixed by an assumed volume for each oxide, which the added thickness mostly repeats.", "note": "This is one small glass. Its step scatters from glass to glass by 0.6 to 1.2 V, depending on the layer, so only the mean of many is a prediction. A state's shares are as our DFT code divides it among the atoms, and another division would give other shares.", "caution": "Some of these results are doubtful; see the notes after them.", "zero_of_the_shifts": "The blank only adds HfO₂ to HfO₂, which should shift nothing, yet its vacuum step lies 0.26 ± 0.05 V from that of the stack with no layer, for an unknown cause. So the zero of these shifts is unsure by about that much, and those from the blank were mostly more negative than the measured ones.", "threshold_shift_of_all_cells_V": {"mean": -0.408, "standard_error": 0.081, "cells": 127, "mean_from_the_stack_with_no_layer": -0.145}, "r2SCAN": {"vacuum_step_hafnia_less_silica_eV": -0.414, "slab_gap_eV": 2.998, "highest_filled_state_shares": {"Si": 0.0, "O": 0.94, "Hf": 0.06, "Pr": 0.0, "W": 0.0}, "lowest_empty_state_shares": {"Si": 0.02, "O": 0.38, "Hf": 0.04, "Pr": 0.01, "W": 0.56}, "threshold_shift_V": -1.213, "largest_force_left_eV_per_angstrom": 0.113, "dopants": {"Pr": {"effective_coordination_number": 6.7, "oxygen_bond_angstrom": 2.46, "share_of_its_oxygens_on_Si": 0.44, "share_of_its_oxygens_on_Hf": 0.52}, "W": {"effective_coordination_number": 4.57, "oxygen_bond_angstrom": 1.841, "share_of_its_oxygens_on_Si": 0.1, "share_of_its_oxygens_on_Hf": 0.65}}, "Si_O_Si_bridges": 42, "oxygens_on_one_Si": 12, "O_O_bonds": 0}, "structure_from_the_learned_potentials": {"cell_angstrom": [10.5, 10.5, 30.0], "elements": "Si Si O O Si O O Si O Si Si Si O O O O Si Si O O O O Si O O O O O Si O Si O O O O O Si O Si O Si O O O O O O O O O Si O Si Si Si Si O Si O O O O O Si Si O O O O O O Si O O O O O O Hf O O O O O Hf O O Hf O Hf O O Hf O O O Hf Hf O Hf Hf O O Hf O O O O Hf Hf O Hf Hf Hf O O O O Hf O O O O O O O Hf O Hf Hf O O Hf O O O O Hf Hf Hf O Hf O O O O O O Pr O O W O W Pr O O W O O O Pr O W O Pr O O O O", "tags": "10011110111001011101001010100101101010011100011111101000111000010011101011221221211222222111112112122221121222212121111222111111212221212121112211111111111111111111111111", "positions_angstrom": [[6.605, 3.582, 13.311], [10.06, 7.42, 6.318], [2.42, 7.739, 7.457], [3.596, 7.902, 9.8], [0.174, 8.878, 11.231], [0.732, 3.415, 9.512], [6.469, 3.937, 10.341], [6.4, 3.985, 6.865], [4.706, 9.582, 14.613], [1.818, 0.617, 12.249], [8.521, 1.461, 11.923], [7.18, 6.887, 6.012], [9.618, 8.591, 7.37], [3.212, 10.375, 12.61], [2.889, 2.609, 8.381], [0.6, 9.425, 9.762], [10.38, 3.446, 10.86], [7.687, 4.715, 9.611], [6.654, 5.325, 5.922], [0.383, 4.469, 11.971], [2.307, 5.9, 5.661], [6.117, 7.909, 5.281], [5.162, 4.47, 11.06], [0.992, 3.598, 6.855], [3.934, 4.165, 10.088], [8.722, 7.001, 5.452], [1.082, 7.552, 11.539], [6.251, 1.048, 8.429], [8.091, 9.01, 7.735], [5.156, 3.729, 12.505], [3.432, 8.661, 8.307], [1.996, 0.943, 10.646], [0.635, 9.977, 12.33], [0.709, 1.144, 8.302], [8.962, 4.057, 10.35], [4.889, 4.062, 7.434], [1.797, 6.939, 12.855], [2.571, 5.163, 8.135], [4.986, 8.916, 5.906], [2.963, 6.141, 12.064], [1.551, 0.159, 9.278], [5.276, 5.495, 15.139], [0.806, 8.001, 5.414], [0.138, 6.085, 7.079], [6.625, 2.439, 6.284], [2.556, 8.064, 13.838], [7.795, 1.205, 10.523], [7.709, 2.59, 12.698], [10.007, 1.984, 11.518], [7.807, 6.237, 10.118], [8.659, 10.311, 14.487], [2.778, 10.134, 8.3], [3.944, 7.114, 11.18], [1.266, 2.675, 8.19], [3.678, 4.028, 8.501], [6.469, 0.862, 6.804], [5.235, 6.136, 11.025], [3.786, 9.136, 13.412], [5.768, 10.003, 10.658], [7.447, 4.266, 8.064], [7.717, 10.283, 6.748], [4.834, 8.659, 7.513], [3.55, 8.438, 5.22], [6.788, 0.253, 9.719], [1.484, 5.181, 6.909], [7.299, 7.582, 7.498], [1.57, 1.705, 13.402], [7.792, 9.491, 9.236], [9.214, 8.3, 11.463], [5.354, 0.035, 5.879], [8.528, 0.141, 12.879], [2.321, 7.546, 5.842], [2.385, 2.784, 19.12], [7.874, 2.845, 19.055], [3.596, 4.488, 24.729], [6.041, 7.982, 24.777], [1.567, 1.297, 17.227], [6.361, 6.23, 22.965], [7.478, 0.982, 23.245], [10.225, 4.479, 20.705], [3.64, 6.227, 22.768], [0.668, 4.985, 18.027], [1.542, 9.976, 15.246], [8.895, 9.73, 22.768], [7.478, 4.481, 23.251], [8.849, 7.982, 24.725], [3.595, 0.983, 24.72], [2.229, 7.979, 23.246], [6.036, 0.978, 24.77], [3.642, 2.961, 20.704], [7.91, 9.924, 18.988], [5.303, 10.294, 19.816], [9.041, 9.844, 20.615], [8.29, 5.356, 15.631], [8.842, 0.984, 24.721], [7.299, 7.48, 13.716], [4.871, 3.691, 16.072], [10.143, 6.23, 24.354], [8.059, 8.02, 21.034], [2.23, 4.481, 23.251], [4.894, 9.728, 24.348], [6.36, 2.732, 22.962], [1.115, 9.731, 22.966], [9.025, 6.042, 20.655], [2.678, 0.969, 20.986], [6.04, 4.477, 24.78], [0.016, 7.182, 19.859], [8.888, 2.735, 22.768], [4.892, 6.229, 24.356], [2.226, 0.982, 23.249], [3.639, 2.738, 22.77], [3.792, 6.192, 20.599], [7.481, 7.98, 23.25], [1.259, 0.902, 19.296], [1.11, 6.23, 22.959], [6.191, 3.981, 17.4], [2.601, 6.718, 18.939], [4.978, 4.528, 21.017], [9.265, 2.815, 20.59], [8.847, 4.488, 24.726], [3.642, 9.728, 22.764], [1.109, 2.731, 22.959], [10.347, 1.083, 20.818], [2.31, 8.002, 21.079], [2.497, 4.567, 21.146], [7.741, 1.004, 21.061], [0.956, 1.363, 15.307], [4.532, 8.188, 12.285], [10.142, 9.73, 24.355], [6.344, 4.435, 19.492], [0.791, 7.978, 24.776], [0.785, 0.982, 24.778], [4.891, 2.731, 24.355], [7.803, 5.926, 19.087], [0.79, 4.478, 24.776], [7.68, 4.404, 21.152], [3.598, 7.981, 24.719], [3.741, 9.54, 20.705], [10.14, 2.731, 24.353], [0.74, 8.271, 15.289], [5.263, 2.533, 19.548], [6.675, 1.065, 19.247], [6.365, 9.729, 22.957], [8.888, 6.232, 22.768], [0.896, 7.929, 17.233], [5.114, 5.976, 19.008], [9.447, 1.045, 15.225], [7.147, 10.233, 15.031], [6.924, 8.138, 11.312], [6.747, 1.185, 17.13], [9.466, 8.937, 14.804], [5.59, 0.176, 16.015], [0.154, 9.618, 19.362], [1.362, 3.479, 17.616], [9.23, 5.926, 12.347], [6.754, 7.461, 16.458], [2.955, 3.89, 16.716], [6.914, 6.367, 15.099], [4.439, 1.573, 15.895], [2.542, 9.576, 19.012], [0.664, 6.57, 13.94], [6.436, 7.945, 18.911], [4.905, 7.895, 20.78], [1.366, 8.003, 19.016], [0.314, 3.221, 16.037], [8.408, 3.109, 16.733], [7.262, 5.043, 13.226], [10.401, 2.475, 18.671], [5.119, 9.573, 17.25], [6.374, 3.038, 14.808]]}, "structure_after_r2SCAN": {"cell_angstrom": [10.5, 10.5, 30.0], "elements": "Si Si O O Si O O Si O Si Si Si O O O O Si Si O O O O Si O O O O O Si O Si O O O O O Si O Si O Si O O O O O O O O O Si O Si Si Si Si O Si O O O O O Si Si O O O O O O Si O O O O O O Hf O O O O O Hf O O Hf O Hf O O Hf O O O Hf Hf O Hf Hf O O Hf O O O O Hf Hf O Hf Hf Hf O O O O Hf O O O O O O O Hf O Hf Hf O O Hf O O O O Hf Hf Hf O Hf O O O O O O Pr O O W O W Pr O O W O O O Pr O W O Pr O O O O", "tags": "10011110111001011101001010100101101010011100011111101000111000010011101011221221211222222111112112122221121222212121111222111111212221212121112211111111111111111111111111", "positions_angstrom": [[6.653, 3.74, 13.206], [10.06, 7.42, 6.318], [2.42, 7.739, 7.457], [3.606, 7.951, 9.804], [0.19, 8.977, 11.239], [0.727, 3.459, 9.477], [6.478, 4.02, 10.323], [6.4, 3.985, 6.865], [4.716, 9.789, 14.529], [1.85, 0.734, 12.184], [8.55, 1.584, 11.82], [7.18, 6.887, 6.012], [9.618, 8.591, 7.37], [3.22, 10.441, 12.493], [2.889, 2.609, 8.381], [0.583, 9.473, 9.748], [10.423, 3.586, 10.845], [7.697, 4.796, 9.594], [6.654, 5.325, 5.922], [0.48, 4.639, 11.891], [2.307, 5.9, 5.661], [6.117, 7.909, 5.281], [5.167, 4.553, 11.034], [0.992, 3.598, 6.855], [3.941, 4.2, 10.077], [8.722, 7.001, 5.452], [1.184, 7.716, 11.536], [6.251, 1.048, 8.429], [8.091, 9.01, 7.735], [5.156, 3.856, 12.494], [3.432, 8.661, 8.307], [2.011, 1.019, 10.578], [0.629, 10.127, 12.297], [0.709, 1.144, 8.302], [8.994, 4.195, 10.349], [4.889, 4.062, 7.434], [1.82, 7.072, 12.876], [2.571, 5.163, 8.135], [4.986, 8.916, 5.906], [2.98, 6.233, 12.117], [1.56, 0.175, 9.264], [5.255, 5.765, 14.86], [0.806, 8.001, 5.414], [0.138, 6.085, 7.079], [6.625, 2.439, 6.284], [2.582, 8.21, 13.844], [7.986, 1.298, 10.343], [7.617, 2.644, 12.55], [10.041, 2.161, 11.556], [7.798, 6.332, 10.046], [8.644, 10.55, 14.382], [2.778, 10.134, 8.3], [3.944, 7.183, 11.2], [1.266, 2.675, 8.19], [3.678, 4.028, 8.501], [6.469, 0.862, 6.804], [5.23, 6.215, 10.986], [3.81, 9.259, 13.359], [5.897, 10.178, 10.774], [7.447, 4.266, 8.064], [7.717, 10.283, 6.748], [4.834, 8.659, 7.513], [3.55, 8.438, 5.22], [6.868, 0.33, 9.726], [1.484, 5.181, 6.909], [7.299, 7.582, 7.498], [1.684, 1.909, 13.255], [7.77, 9.493, 9.229], [9.252, 8.344, 11.47], [5.354, 0.035, 5.879], [8.541, 0.258, 12.755], [2.321, 7.546, 5.842], [2.285, 3.32, 18.865], [7.804, 3.346, 18.811], [3.517, 5.026, 24.492], [5.962, 8.52, 24.54], [1.565, 1.694, 17.018], [6.282, 6.768, 22.728], [7.399, 1.52, 23.008], [10.143, 5.005, 20.397], [3.561, 6.765, 22.532], [0.667, 5.493, 17.627], [1.47, 10.254, 15.071], [8.816, 10.268, 22.531], [7.399, 5.019, 23.014], [8.77, 8.521, 24.489], [3.516, 1.521, 24.483], [2.15, 8.517, 23.01], [5.957, 1.516, 24.533], [3.547, 3.487, 20.462], [7.863, 10.456, 18.762], [5.268, 10.802, 19.65], [8.972, 10.373, 20.382], [8.278, 5.631, 15.492], [8.763, 1.522, 24.484], [7.301, 7.679, 13.57], [4.827, 3.999, 15.834], [10.064, 6.768, 24.117], [7.955, 8.557, 20.791], [2.15, 5.02, 23.014], [4.815, 10.266, 24.112], [6.281, 3.27, 22.726], [1.036, 10.269, 22.73], [8.934, 6.562, 20.428], [2.603, 1.501, 20.745], [5.961, 5.015, 24.544], [-0.052, 7.71, 19.732], [8.809, 3.274, 22.532], [4.813, 6.767, 24.12], [2.147, 1.52, 23.012], [3.56, 3.276, 22.533], [3.736, 6.691, 20.358], [7.402, 8.518, 23.013], [1.2, 1.409, 19.066], [1.031, 6.768, 22.723], [6.081, 4.416, 17.177], [2.521, 7.196, 18.721], [4.905, 5.038, 20.77], [9.179, 3.35, 20.359], [8.768, 5.026, 24.49], [3.563, 10.266, 22.527], [1.03, 3.269, 22.722], [10.274, 1.638, 20.565], [2.22, 8.546, 20.848], [2.421, 5.097, 20.906], [7.671, 1.537, 20.836], [0.954, 1.658, 15.132], [4.568, 8.271, 12.266], [10.062, 10.268, 24.119], [6.265, 4.955, 19.23], [0.712, 8.516, 24.54], [0.706, 1.52, 24.541], [4.812, 3.269, 24.118], [7.722, 6.456, 18.866], [0.71, 5.016, 24.54], [7.602, 4.916, 20.913], [3.519, 8.519, 24.482], [3.684, 10.077, 20.478], [10.061, 3.269, 24.116], [0.696, 8.545, 15.192], [5.179, 3.034, 19.336], [6.6, 1.584, 19.046], [6.286, 10.267, 22.72], [8.809, 6.77, 22.531], [0.784, 8.388, 17.134], [5.036, 6.485, 18.766], [9.441, 1.32, 15.045], [7.127, 10.549, 14.916], [6.92, 8.194, 11.267], [6.662, 1.598, 16.938], [9.404, 9.169, 14.75], [5.553, 0.506, 15.848], [0.097, 10.138, 19.171], [1.284, 3.936, 17.313], [9.295, 6.065, 12.294], [6.665, 7.74, 16.306], [2.887, 4.234, 16.374], [6.884, 6.63, 14.981], [4.39, 1.876, 15.613], [2.49, 10.084, 18.796], [0.624, 6.759, 13.903], [6.387, 8.459, 18.744], [4.812, 8.41, 20.541], [1.322, 8.505, 18.898], [0.249, 3.563, 15.753], [8.367, 3.403, 16.506], [7.336, 5.176, 13.046], [10.317, 2.965, 18.347], [5.078, 9.962, 17.138], [6.481, 3.297, 14.74]]}, "notes_on_the_results": {"known_limit": "Where our DFT code holds a lanthanide's 4f shell in the core, it uses pslibrary's PAW files with an added f projector. That projector was set by agreement with VASP, so a repeat in VASP isn't wholly independent. "}, "run_times": ["melt and quench of 2 cells with the learned potential PET-MAD, 64 runs (170 atoms): 2,576 to 5,684 s each on 4 vCPUs (AMD EPYC, Intel Xeon).", "r²SCAN relaxation in our DFT code, 128 runs (170 atoms): 158 to 1,750 s each on 16 vCPUs (AMD EPYC, Intel Xeon).", "HSE06 single point in our DFT code, 4 runs (170 atoms): 580 to 999 s each on 16 vCPUs (AMD EPYC, Intel Xeon)."]}